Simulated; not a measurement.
{"material": "amorphous Hf₀.₇B₀.₃O₁.₈₅ on monolayer MoS₂", "family": "amorphous insulators on monolayer channels", "design": {"channel": "MoS2", "host": "Hf", "guest": "B", "share": 0.3, "nitrogen": 0}, "what": "one periodic stack of amorphous Hf₀.₇B₀.₃O₁.₈₅ and monolayer MoS₂, with two interfaces", "formula": "Hf28Mo12B12H8O78S24", "method": "A stack is periodic, with one perfect trigonal prismatic sheet of 12 formula units between the two faces of a film of the insulator. The film was melted and quenched alone by the learned potential PET-MAD, with every mass set to 25 u, and four hydrogens on each face, which extra anions balance (two H₂O in an oxide). Restraints kept it within 21 Å, the anions apart, and each hydrogen on an anion near its face. That potential, with D3's dispersion, laid the sheet on the film and set the stack's height. Then r²SCAN+rVV10 relaxed its atoms for up to about eight steps at Γ, and r²SCAN at one other k-point lined up the sheet and the film's middle by the potentials at their atoms. The insulator's edges are medians over 6 cells of the glass alone, which PET-MAD quenched and r²SCAN relaxed. They are from PBE0 with 1/ε∞ of exact exchange, in one snapshot of PET-MAD's zero-point and 300 K vibrations. The sheet is cut from the 2H crystal, as r²SCAN+rVV10 relaxes that. Its edges are the free sheet's in HSE06, each moved as spin–orbit coupling moves r²SCAN's. The code is our DFT code, but for the crystal, the spin–orbit shifts and the glass's ε∞, which are VASP's.", "check_against_measurements": {"summary": "This method failed its check, against 20 barriers for holes by photoemission on MoS₂ and WS₂ of one or more layers. A change of insulator was 1.31 eV off (root mean square), where 0.5 was allowed and predicting no change gives 1.28. The values were 1.0 eV off, and the worst, one each of TiO₂ and ZnO, 2.5 eV. Three changes of channel on silica were 0.95 eV off, against 0.57. Six conduction edges by internal photoemission were from 0.4 eV too low to 1.4 eV too high. These figures are from before hydrogen was tethered to the anions in the melt. The channel's gap, which the barrier for electrons subtracts, is unchecked, as are the density, the permittivity and the bonds.", "properties": {}}, "caveats": ["The barriers rest on the dipoles of the film's faces, which the potential and the assumed amount of hydrogen set, and the standard errors leave that out. The potential feels no long-range field, and nothing keeps a film unpolarised. So a stack's barriers are for the film's middle, between faces whose own can differ by 2 eV. An insulator that is grown on a sheet may meet it quite differently, and its screening of the sheet's gap isn't included.", "A stack has a gap if r²SCAN gives it over 0.3 eV at its one k-point. The others are averaged in, and the mean is unsound if they are the majority.", "By our own rule, a cell is partly crystallised if its cations' strongest Bragg peak is over half a perfect crystal's. Glassy ones have 0.15 to 0.4 of it, and some lie between.", "The hybrid's gaps of these glasses can miss those of real films by about 2 eV either way. Silica's is 9.9 eV against a measured 8.9 (Afanas'ev and Stesmans, 2000).", "The quick quench leaves defects in some films, such as molecules of water, or silicon with under four anions."], "against_photoemission": "This very pair wasn't compared. In the check's HfO₂ on multilayer MoS₂, the barrier for holes is 0.19 eV above the median of 2 series of measurements (whose values span 0.2 eV). This design may miss by another amount.", "this_stack": {"electron_barrier_ev": 2.309, "hole_barrier_ev": 2.414, "r2scan_gap_at_one_k_point_ev": 2.132}, "mean_of_all_stacks": {"electron_barrier_ev": 2.389, "hole_barrier_ev": 2.337, "percent_with_a_gap": 100.0}, "partly_crystallised": false, "strongest_bragg_peak_of_the_cations": 0.161, "closest_pair_across_without_hydrogen": {"atoms": "S–O", "angstrom": 2.96}, "hydrogens_on_no_anion": 0, "oxygens_with_two_or_more_hydrogens": 0, "quench_ps": 14.7, "structure_from_learned_potential": {"lattice_angstrom": [[11.0, 0.0, 0.0], [-5.5, 9.526, 0.0], [0.0, 0.0, 24.267]], "sites_fractional": [["Mo", 0.1706, 0.6813, 0.0648], ["S", 0.8373, 0.3468, 0.0004], ["S", 0.8367, 0.3473, 0.1288], ["Mo", 0.3375, 0.0139, 0.0644], ["S", 0.004, 0.6804, 0.0007], ["S", 0.0035, 0.6807, 0.1286], ["Mo", 0.1698, 0.1793, 0.0642], ["S", 0.8387, 0.8485, 0.0003], ["S", 0.8373, 0.8466, 0.1286], ["Mo", 0.3376, 0.5153, 0.0636], ["S", 0.0019, 0.1787, 0.0013], ["S", 0.0044, 0.1807, 0.129], ["Mo", 0.5046, 0.8491, 0.0637], ["S", 0.1696, 0.5154, 0.0008], ["S", 0.1713, 0.5146, 0.1285], ["Mo", 0.5056, 0.3475, 0.0638], ["S", 0.1706, 0.0133, 0.0004], ["S", 0.1709, 0.0141, 0.1285], ["Mo", 0.6724, 0.6809, 0.0636], ["S", 0.3377, 0.347, 0.0003], ["S", 0.3382, 0.3481, 0.1269], ["Mo", 0.8366, 0.0129, 0.0651], ["S", 0.5047, 0.6818, 0.9996], ["S", 0.5065, 0.6838, 0.1263], ["Mo", 0.6707, 0.1803, 0.0646], ["S", 0.3366, 0.8474, 0.0002], ["S", 0.3383, 0.8482, 0.1284], ["Mo", 0.8369, 0.5138, 0.0645], ["S", 0.5045, 0.18, 0.0002], ["S", 0.504, 0.1811, 0.1284], ["Mo", 0.0038, 0.847, 0.0645], ["S", 0.6717, 0.5138, 0.9998], ["S", 0.6703, 0.5144, 0.1281], ["Mo", 0.0035, 0.347, 0.0647], ["S", 0.672, 0.0151, 0.0004], ["S", 0.6701, 0.0141, 0.1288], ["O", 0.7094, 0.665, 0.5662], ["O", 0.606, 0.9872, 0.7531], ["O", 0.6832, 0.3148, 0.4852], ["Hf", 0.833, 0.3428, 0.5332], ["O", 0.7838, 0.7815, 0.8606], ["Hf", 0.2337, 0.4306, 0.6262], ["O", 0.9483, 0.7323, 0.7744], ["B", 0.627, 0.7045, 0.3028], ["Hf", 0.5182, 0.1345, 0.462], ["O", 0.2163, 0.713, 0.6347], ["O", 0.9198, 0.2466, 0.4984], ["Hf", 0.9298, 0.6466, 0.4367], ["O", 0.366, 0.9596, 0.6155], ["O", 0.877, 0.9159, 0.738], ["O", 0.8032, 0.2423, 0.2758], ["Hf", 0.9233, 0.8251, 0.5717], ["Hf", 0.8631, 0.3622, 0.6691], ["B", 0.4034, 0.9399, 0.5638], ["Hf", 0.9143, 0.1841, 0.319], ["B", 0.4793, 0.9786, 0.7734], ["O", 0.9828, 0.7255, 0.516], ["O", 0.5061, 0.7045, 0.3206], ["Hf", 0.643, 0.5528, 0.6381], ["Hf", 0.6118, 0.4803, 0.3861], ["O", 0.2143, 0.5846, 0.4339], ["Hf", 0.2929, 0.2373, 0.4496], ["O", 0.0193, 0.0359, 0.5871], ["O", 0.9648, 0.1563, 0.4009], ["B", 0.4946, 0.3643, 0.5303], ["O", 0.3295, 0.8085, 0.5373], ["O", 0.5114, 0.0574, 0.5425], ["O", 0.6334, 0.6246, 0.7135], ["O", 0.8631, 0.735, 0.6483], ["O", 0.2128, 0.1244, 0.3808], ["O", 0.7946, 0.1271, 0.6903], ["O", 0.3453, 0.812, 0.386], ["O", 0.1037, 0.7, 0.3882], ["O", 0.1155, 0.837, 0.5998], ["O", 0.2208, 0.5911, 0.3371], ["O", 0.5706, 0.3819, 0.5776], ["B", 0.0976, 0.1436, 0.5519], ["O", 0.1991, 0.8655, 0.6949], ["Hf", 0.0315, 0.3647, 0.4361], ["O", 0.7333, 0.6277, 0.4446], ["O", 0.498, 0.7321, 0.5428], ["O", 0.7332, 0.2466, 0.6025], ["O", 0.1278, 0.3385, 0.9024], ["Hf", 0.7488, 0.7213, 0.7855], ["O", 0.9439, 0.4945, 0.5946], ["O", 0.178, 0.2786, 0.569], ["O", 0.6678, 0.6226, 0.3273], ["O", 0.2422, 0.3978, 0.4455], ["O", 0.3765, 0.5233, 0.2309], ["O", 0.1012, 0.1135, 0.4938], ["O", 0.7037, 0.8585, 0.4284], ["B", 0.2228, 0.8472, 0.6383], ["Hf", 0.318, 0.4999, 0.3072], ["B", 0.3665, 0.7004, 0.5467], ["O", 0.4908, 0.1029, 0.7909], ["O", 0.3081, 0.2449, 0.2554], ["Hf", 0.9102, 0.5268, 0.7858], ["O", 0.3644, 0.8486, 0.7699], ["O", 0.4422, 0.3411, 0.7512], ["O", 0.9085, 0.036, 0.2667], ["O", 0.8024, 0.4915, 0.3852], ["O", 0.6015, 0.3445, 0.3163], ["Hf", 0.1077, 0.3951, 0.828], ["O", 0.4011, 0.2251, 0.5177], ["Hf", 0.6294, 0.6974, 0.4943], ["Hf", 0.5895, 0.296, 0.755], ["O", 0.2937, 0.4557, 0.8033], ["Hf", 0.8116, 0.4058, 0.3107], ["O", 0.4012, 0.4104, 0.3564], ["Hf", 0.2158, 0.6891, 0.7256], ["Hf", 0.4183, 0.5044, 0.7382], ["O", 0.5403, 0.6722, 0.7945], ["O", 0.7128, 0.4988, 0.7956], ["Hf", 0.3881, 0.2165, 0.3233], ["Hf", 0.9215, 0.9771, 0.4403], ["O", 0.9827, 0.5095, 0.4821], ["B", 0.2237, 0.6734, 0.3828], ["O", 0.9415, 0.3638, 0.3654], ["Hf", 0.5555, 0.8651, 0.3825], ["O", 0.337, 0.0189, 0.3221], ["O", 0.1233, 0.3106, 0.294], ["O", 0.0089, 0.2263, 0.7808], ["O", 0.4791, 0.2671, 0.4117], ["O", 0.4537, 0.6389, 0.4347], ["O", 0.5851, 0.1392, 0.6911], ["Hf", 0.2157, 0.9221, 0.3852], ["B", 0.2447, 0.1784, 0.6798], ["O", 0.3543, 0.1829, 0.6544], ["O", 0.3054, 0.0114, 0.4538], ["B", 0.3157, 0.5455, 0.4392], ["O", 0.99, 0.5632, 0.7055], ["Hf", 0.9861, 0.144, 0.711], ["Hf", 0.1023, 0.6588, 0.5606], ["O", 0.9987, 0.8582, 0.4109], ["O", 0.5902, 0.0456, 0.4134], ["O", 0.8011, 0.3362, 0.7506], ["O", 0.1222, 0.5793, 0.7952], ["O", 0.2482, 0.5719, 0.5579], ["O", 0.2858, 0.5641, 0.6984], ["O", 0.4963, 0.4627, 0.4958], ["Hf", 0.525, 0.1937, 0.6199], ["B", 0.6636, 0.0796, 0.7117], ["O", 0.8335, 0.8804, 0.5107], ["Hf", 0.0041, 0.8446, 0.7059], ["O", 0.6637, 0.3911, 0.6722], ["O", 0.9156, 0.5632, 0.2639], ["O", 0.1227, 0.0585, 0.6971], ["O", 0.7109, 0.8005, 0.2632], ["O", 0.7214, 0.9757, 0.3261], ["O", 0.9281, 0.4224, 0.8559], ["O", 0.4384, 0.4961, 0.6397], ["O", 0.2197, 0.2892, 0.6889], ["B", 0.7799, 0.9351, 0.2823], ["O", 0.027, 0.329, 0.6589], ["H", 0.3473, 0.3071, 0.2242], ["H", 0.4268, 0.6059, 0.2084], ["H", 0.9681, 0.6016, 0.2304], ["H", 0.1542, 0.2546, 0.2726], ["H", 0.8483, 0.3519, 0.8758], ["H", 0.2087, 0.3307, 0.9114], ["H", 0.4966, 0.6706, 0.8288], ["H", 0.7999, 0.8071, 0.8987]]}, "structure_after_r2scan": {"lattice_angstrom": [[11.0, 0.0, 0.0], [-5.5, 9.526, 0.0], [0.0, 0.0, 24.267]], "sites_fractional": [["Mo", 0.145, 0.7125, 0.0712], ["S", 0.8118, 0.3795, 0.0067], ["S", 0.8116, 0.3794, 0.1356], ["Mo", 0.3111, 0.0461, 0.0709], ["S", 0.9783, 0.7124, 0.0068], ["S", 0.9782, 0.713, 0.1353], ["Mo", 0.1437, 0.2116, 0.0707], ["S", 0.8118, 0.8799, 0.0065], ["S", 0.8114, 0.879, 0.1352], ["Mo", 0.3111, 0.5463, 0.0708], ["S", 0.9765, 0.2117, 0.007], ["S", 0.978, 0.2125, 0.1357], ["Mo", 0.4784, 0.8808, 0.0703], ["S", 0.1444, 0.5461, 0.0066], ["S", 0.1452, 0.546, 0.1356], ["Mo", 0.479, 0.3793, 0.071], ["S", 0.1445, 0.0457, 0.0064], ["S", 0.1444, 0.0458, 0.1354], ["Mo", 0.6454, 0.7128, 0.0706], ["S", 0.3124, 0.3791, 0.0072], ["S", 0.3106, 0.3782, 0.1345], ["Mo", 0.811, 0.0459, 0.0713], ["S", 0.4782, 0.7131, 0.0062], ["S", 0.4793, 0.7151, 0.1337], ["Mo", 0.6452, 0.2129, 0.0712], ["S", 0.3107, 0.8794, 0.0064], ["S", 0.3119, 0.8799, 0.1353], ["Mo", 0.8114, 0.5459, 0.0711], ["S", 0.4785, 0.2127, 0.0067], ["S", 0.4781, 0.2124, 0.1355], ["Mo", 0.9782, 0.8795, 0.0709], ["S", 0.6453, 0.5458, 0.0065], ["S", 0.6449, 0.5465, 0.1356], ["Mo", 0.9784, 0.3795, 0.0712], ["S", 0.6457, 0.0472, 0.0065], ["S", 0.6444, 0.046, 0.1356], ["O", 0.7216, 0.6583, 0.5609], ["O", 0.6178, 0.9775, 0.7479], ["O", 0.6853, 0.299, 0.4808], ["Hf", 0.8412, 0.3334, 0.5272], ["O", 0.7973, 0.7785, 0.8539], ["Hf", 0.2448, 0.423, 0.6229], ["O", 0.9566, 0.7226, 0.7679], ["B", 0.6327, 0.6763, 0.3082], ["Hf", 0.5178, 0.1102, 0.4604], ["O", 0.2283, 0.705, 0.6328], ["O", 0.934, 0.244, 0.4918], ["Hf", 0.9399, 0.6406, 0.4341], ["O", 0.3739, 0.9517, 0.6151], ["O", 0.8882, 0.9086, 0.7326], ["O", 0.8025, 0.2327, 0.2716], ["Hf", 0.9345, 0.8173, 0.5679], ["Hf", 0.8755, 0.3531, 0.6642], ["B", 0.4141, 0.932, 0.5642], ["Hf", 0.9062, 0.1694, 0.3163], ["B", 0.4918, 0.9678, 0.7693], ["O", 0.9995, 0.7211, 0.5133], ["O", 0.5101, 0.6764, 0.3226], ["Hf", 0.6508, 0.5454, 0.6333], ["Hf", 0.6176, 0.4551, 0.3949], ["O", 0.2318, 0.6, 0.4432], ["Hf", 0.304, 0.2458, 0.4447], ["O", 0.0336, 0.0275, 0.583], ["O", 0.9815, 0.1536, 0.396], ["B", 0.504, 0.3475, 0.5225], ["O", 0.3459, 0.8022, 0.5376], ["O", 0.5211, 0.0504, 0.5428], ["O", 0.6373, 0.6148, 0.7087], ["O", 0.8694, 0.7263, 0.6445], ["O", 0.2193, 0.1067, 0.3827], ["O", 0.807, 0.1202, 0.6859], ["O", 0.3503, 0.7897, 0.3747], ["O", 0.1097, 0.6823, 0.3849], ["O", 0.1219, 0.8259, 0.6003], ["O", 0.2129, 0.5371, 0.3525], ["O", 0.5785, 0.3733, 0.5704], ["B", 0.1113, 0.1368, 0.5482], ["O", 0.2104, 0.856, 0.6943], ["Hf", 0.0434, 0.3682, 0.4298], ["O", 0.7469, 0.6209, 0.4452], ["O", 0.5141, 0.7255, 0.5427], ["O", 0.7447, 0.2408, 0.5977], ["O", 0.133, 0.3482, 0.9034], ["Hf", 0.7582, 0.7109, 0.7792], ["O", 0.958, 0.4851, 0.5894], ["O", 0.1915, 0.271, 0.5663], ["O", 0.6624, 0.5847, 0.3316], ["O", 0.2525, 0.4048, 0.4492], ["O", 0.3533, 0.5502, 0.2351], ["O", 0.1136, 0.1102, 0.49], ["O", 0.723, 0.8514, 0.4226], ["B", 0.2334, 0.8386, 0.6378], ["Hf", 0.3185, 0.4707, 0.3082], ["B", 0.3826, 0.6945, 0.5467], ["O", 0.5028, 0.0921, 0.7868], ["O", 0.3442, 0.2987, 0.264], ["Hf", 0.9189, 0.5175, 0.7805], ["O", 0.3783, 0.8364, 0.7673], ["O", 0.4492, 0.3273, 0.7488], ["O", 0.9137, 0.0176, 0.2684], ["O", 0.8108, 0.4808, 0.385], ["O", 0.6044, 0.3222, 0.3183], ["Hf", 0.1139, 0.3872, 0.8263], ["O", 0.4026, 0.2094, 0.5117], ["Hf", 0.6492, 0.7031, 0.4904], ["Hf", 0.5985, 0.2856, 0.7509], ["O", 0.2989, 0.4444, 0.8011], ["Hf", 0.8116, 0.3952, 0.3087], ["O", 0.3971, 0.384, 0.3674], ["Hf", 0.2275, 0.6791, 0.723], ["Hf", 0.4235, 0.4897, 0.7365], ["O", 0.5487, 0.6528, 0.7934], ["O", 0.722, 0.4907, 0.7897], ["Hf", 0.3955, 0.2036, 0.3252], ["Hf", 0.9411, 0.9763, 0.4357], ["O", 0.9855, 0.499, 0.4768], ["B", 0.2295, 0.656, 0.3852], ["O", 0.9312, 0.3442, 0.3626], ["Hf", 0.5598, 0.8454, 0.38], ["O", 0.3354, 0.0067, 0.3159], ["O", 0.1138, 0.2959, 0.2896], ["O", 0.0171, 0.2179, 0.7783], ["O", 0.4794, 0.2364, 0.4089], ["O", 0.4665, 0.6421, 0.4359], ["O", 0.5973, 0.1319, 0.6867], ["Hf", 0.2214, 0.9054, 0.381], ["B", 0.2582, 0.1738, 0.6775], ["O", 0.367, 0.1793, 0.6509], ["O", 0.3143, 0.9677, 0.4504], ["B", 0.3268, 0.5515, 0.4435], ["O", 0.0017, 0.553, 0.7009], ["Hf", 0.9975, 0.1363, 0.7086], ["Hf", 0.1163, 0.6526, 0.5581], ["O", 0.0089, 0.8479, 0.407], ["O", 0.5958, 0.0229, 0.4143], ["O", 0.8098, 0.3275, 0.7453], ["O", 0.1302, 0.5689, 0.7916], ["O", 0.2634, 0.5661, 0.5569], ["O", 0.2983, 0.5556, 0.6952], ["O", 0.5095, 0.4413, 0.4827], ["Hf", 0.5371, 0.1892, 0.6164], ["B", 0.6757, 0.0718, 0.7071], ["O", 0.8495, 0.8789, 0.5068], ["Hf", 0.0157, 0.8386, 0.7005], ["O", 0.6693, 0.3821, 0.667], ["O", 0.9168, 0.5556, 0.2622], ["O", 0.1366, 0.0532, 0.6945], ["O", 0.7283, 0.7754, 0.272], ["O", 0.7173, 0.9595, 0.3221], ["O", 0.9316, 0.4131, 0.8511], ["O", 0.4478, 0.4863, 0.6333], ["O", 0.2338, 0.2851, 0.6876], ["B", 0.7867, 0.9144, 0.2845], ["O", 0.0386, 0.3199, 0.6559], ["H", 0.3686, 0.3113, 0.2254], ["H", 0.4109, 0.6477, 0.2257], ["H", 0.9129, 0.6308, 0.2437], ["H", 0.1348, 0.2417, 0.2637], ["H", 0.8548, 0.3475, 0.8737], ["H", 0.2122, 0.3433, 0.9174], ["H", 0.5035, 0.6521, 0.8273], ["H", 0.7741, 0.793, 0.8903]]}, "definitions": "The barrier for holes is the channel's valence edge less the insulator's, and that for electrons is the insulator's conduction edge less the channel's. By our own rule, the glass's valence edge passes over one filled level for every 20 anions, which in oxides usually puts it 0.2 to 0.7 eV under the highest, and with nitrogen can put it further. Its conduction edge passes over up to as many empty levels that are spread over fewer than ten atoms.", "run_times": ["r²SCAN and HSE06 on the channel in our DFT code, 2 runs (3 to 12 atoms): 8 to 30 s each on 16 vCPUs (AMD EPYC, Intel Xeon).", "melt, quench and vibrations of the glass with PET-MAD, 6 runs (114 atoms): 2,538 to 2,713 s each on 4 vCPUs (AMD EPYC).", "r²SCAN relaxation of the glass in our DFT code, 6 runs (114 atoms): 170 to 969 s each on 16 vCPUs (AMD EPYC, Intel Xeon).", "levels of the glass in our DFT code, once with HSE06 and twice with dielectric-dependent PBE0, 6 runs (114 atoms): 505 to 909 s each on 16 vCPUs (AMD EPYC, Intel Xeon).", "melt and quench of the film with PET-MAD, 16 runs (126 atoms): 1,660 to 2,568 s each on 4 vCPUs (AMD EPYC).", "relaxation of the sheet on the film with PET-MAD and D3, 16 runs (162 atoms): 400 to 730 s each on 4 vCPUs (AMD EPYC).", "r²SCAN+rVV10 relaxation of the stack in our DFT code, 16 runs (162 atoms): 93 to 201 s each on 16 vCPUs (AMD EPYC, Intel Xeon)."]}